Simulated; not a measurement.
{"formula": "AsSeS", "space_group": "C2/m", "property": "electric field gradients and quadrupole couplings", "method": {"name": "r²SCAN+rVV10", "program": "dft", "known_error": "In our tests on 74 crystals, 83 quadrupole couplings of various elements lay typically 10% from the measured ones, and within 25% four times in five, though small ones can be far off."}, "notes": ["The gradients are for atoms at rest. Vzz is the tensor's principal value of largest size. A coupling is the size of eQVzz/h, for the isotope's tabulated quadrupole moment Q (Stone, IAEA, INDC(NDS)-0833, 2021)."], "caution": "The crystal's structure or ground state is in some doubt; see the notes after the results.", "values": {"sites": {"As": {"Vzz_1e21_V_per_m2": -13.7, "asymmetry": 0.15, "Vzz_axis": "along a (towards a neighbouring Se)", "isotope": "75As", "quadrupole_coupling_size_MHz": 103, "highest_NQR_line_MHz": 51.6}, "Se": {"Vzz_1e21_V_per_m2": 28.0, "asymmetry": 0.14}, "S": {"Vzz_1e21_V_per_m2": 19.3, "asymmetry": 0.36, "isotope": "33S", "quadrupole_coupling_size_MHz": 32.4, "highest_NQR_line_MHz": 16.5}}}, "structure": {"cell": {"a": 10.626, "b": 3.781, "c": 8.668, "beta": 128.7}, "sites": [["As", "4i", 0.2349, 0, 0.1699], ["Se", "4i", 0.4345, 0, 0.1259], ["S", "4i", 0.1203, 0, 0.5642]], "relaxed_in": "r²SCAN+rVV10", "starting_structure": "a calculated one from the Alexandria database"}, "ground_state": {"method": "r²SCAN+rVV10", "program": "dft", "energy_above_hull_meV_per_atom": 110, "magnetic_order": "none"}, "notes_on_the_results": {"notes": ["By Löwdin's projections, As's p orbital along the axis of Vzz holds 0.97 electrons, and the two across it 0.87 each on average. These counts move charge from anions to cations, so they compare only between sites with like neighbours, and to about 0.03 electron. In our tests an imbalance of under 0.2 electron followed the gradient poorly.", "The remaining notes are on the crystal's structure and ground state.", "In r²SCAN+rVV10, a gap as narrow as this crystal's is often half the real one, or less."]}, "run_times": {"this_property": ["r²SCAN+rVV10 single point with electric field gradients (6 atoms, 300 k-points): 10 s on 4 vCPUs (AMD EPYC).", "r²SCAN+rVV10 single point (6 atoms, 300 k-points): 15 s on 4 vCPUs (AMD EPYC).", "Together these used 1.7 vCPU-minutes."]}}